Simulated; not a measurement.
{"formula": "CsFe(SO4)2", "space_group": "P-3", "property": "band gap and magnetic moments under pressure", "method": {"name": "r²SCAN+U (U = 2.5 eV on Fe), from cells of slightly less and more volume with the shape and atoms relaxed, at 0 K", "program": "dft", "known_error": "In our tests of r²SCAN on nine mostly stiff crystals without moments, the gap's dE/d ln V was on average 1.0 eV from the measured one and its dE/dP 7 meV per GPa, though a soft crystal's error per GPa can be many times that, and those tests say nothing of a magnet's slopes."}, "notes": ["The remaining notes are on the crystal's structure and ground state.", "In our tests on oxides, the gap in r²SCAN with a U missed measured ones by 0.5 eV on average, and was about as often too wide as too narrow.", "r²SCAN+U can choose the wrong magnetic order, or give one to a crystal that really has none."], "caution": "Some of these results are doubtful; see the notes after them.", "values": {"gap_slope_with_pressure_meV_per_GPa": 35.4, "gap_slope_with_log_volume_eV": -0.99, "least_direct_gap_slope_with_log_volume_eV": -0.99, "log_moment_slope_with_log_volume": 0.0, "hydrostatic_bulk_modulus_GPa": 28.1}, "structure": {"cell": {"a": 4.914, "c": 8.817}, "sites": [["Cs", "1a", 0, 0, 0], ["Fe", "1b", 0, 0, 0.5], ["S", "2d", "1/3", "2/3", 0.3095], ["O", "2d", "1/3", "2/3", 0.1446], ["O", "6g", 0.0753, 0.3609, 0.3661]], "relaxed_in": "r²SCAN+U (U = 2.5 eV on Fe)", "starting_structure": "a calculated one from the Materials Project"}, "ground_state": {"method": "r²SCAN+U", "program": "dft", "energy_above_hull_meV_per_atom": 0, "band_gap_eV": 2.6, "magnetic_order": "antiferromagnetic"}, "notes_on_the_results": {"notes": ["With 2% less and more volume (steps of 0.02 in ln V), and the shape and atoms relaxed, in the same magnetic order, the pressure changes by +0.59 and −0.53 GPa, which is a bulk modulus of 28.1 GPa. Each 1% of volume changes a by 0.22% and c by 0.56%.", "The r²SCAN+U gap changes by +19 meV when squeezed and by −21 meV when stretched, so dE/d ln V is −0.99 eV and dE/dP is 35.4 meV per GPa.", "The gap stays direct, so the least direct gap has nearly the same slope.", "The integral of the spin density's size, which is 0.41 μB per atom, changes by 0.00% when squeezed and by 0.00% when stretched, so d ln m/d ln V is 0.00.", "A slope of under 1 eV in the volume is within the method's error, so even its sign is unsure."]}, "run_times": {"this_property": ["r²SCAN+U relaxation in a fixed cell, 11 runs (24 atoms, 128 k-points, spin-polarised): from 39 s (2 steps) to 1.8 min (6 steps) on 16 vCPUs (AMD EPYC), summing to 13 min.", "r²SCAN+U single point with band energies, 3 runs (24 atoms, 128 k-points, bands at 82 k-points, spin-polarised): 37 to 53 s each on 16 vCPUs (AMD EPYC), summing to 2.2 min.", "Together these used 3.9 vCPU-hours."]}}